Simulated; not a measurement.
{"formula": "CoIr", "space_group": "P2/m", "property": "Mössbauer parameters", "of": {"nucleus": "193Ir"}, "method": {"name": "r²SCAN", "program": "dft", "known_error": "These runs use the DFT code's usual PAW data, as the ground state did."}, "notes": ["The hyperfine field rests on the calculated magnetic order, leaves out its orbital and dipolar parts, which can be as large, and isn't given as a value. It has hardly been tested at this nucleus, and may be several times off.", "Spin–orbit coupling is left out, which can move the gradients at and beside Ir. In our tests it moved some heavy elements' by next to nothing, and Bi's in Bi₂Se₃ by over half.", "The gradients are those of the magnetic state, whose order, uneven filling of the orbitals or slight distortion can give a site a gradient or an asymmetry that the structure's symmetry forbids.", "Where the asymmetry is near 1, the signs and Vzz's axis say little.", "The remaining notes are on the crystal's structure and ground state.", "r²SCAN puts the magnetic metals Cr, Fe and Co too low in energy beside many of their compounds, so one that has been made can seem unstable, most of all where that element is among its competing phases.", "r²SCAN can give a metal moments that are too large, or that the real one lacks, and can choose the wrong order."], "caution": "The crystal's structure or ground state is in some doubt; see the notes after the results.", "values": {"sites": {"Ir1": {"isomer_shift_mm_per_s": 0.54, "quadrupole_splitting_mm_per_s": 1.93, "Vzz_1e21_V_per_m2": 12.4, "asymmetry": 0.19, "Vzz_axis": "at 45° to its shortest bond (to Co)", "contact_hyperfine_field_T": null}, "Ir2": {"isomer_shift_mm_per_s": 0.61, "quadrupole_splitting_mm_per_s": -1.35, "Vzz_1e21_V_per_m2": -8.6, "asymmetry": 0.35, "Vzz_axis": "along b (towards a neighbouring Ir)", "contact_hyperfine_field_T": null}, "Ir3": {"isomer_shift_mm_per_s": 0.6, "quadrupole_splitting_mm_per_s": -1.26, "Vzz_1e21_V_per_m2": -7.29, "asymmetry": 0.88, "Vzz_axis": "along b (towards a neighbouring Ir)", "contact_hyperfine_field_T": null}}, "mean_isomer_shift_mm_per_s": 0.58}, "structure": {"cell": {"a": 4.461, "b": 2.693, "c": 12.678, "beta": 95.58}, "sites": [["Co", "2m", 0.0952, 0, 0.25], ["Co", "2m", 0.1847, 0, 0.5819], ["Co", "2m", 0.2906, 0, 0.915], ["Ir", "2n", 0.2078, 0.5, 0.0842], ["Ir", "2n", 0.298, 0.5, 0.4167], ["Ir", "2n", 0.3875, 0.5, 0.7477]], "relaxed_in": "r²SCAN", "starting_structure": "a calculated one from the Alexandria database"}, "ground_state": {"method": "r²SCAN", "program": "dft", "energy_above_hull_meV_per_atom": 52, "magnetic_order": "antiferromagnetic"}, "notes_on_the_results": {"notes": ["The parameters are for atoms at rest. Velocities are for the γ ray of 73 keV. The splitting has the sign of eQVzz, for the ground level's tabulated quadrupole moment Q of +751 mb (Stone, IAEA, INDC(NDS)-0833, 2021). A site's number counts its element's sites in the structure's order.", "At Ir1 the calculation gives a contact hyperfine field of size 3.9 T.", "At Ir2 the calculation gives a contact hyperfine field of size 48.1 T.", "At Ir3 the calculation gives a contact hyperfine field of size 53.2 T.", "By Löwdin's projections in the DFT code, Ir1's d orbitals hold 8.02 electrons, and dxy + dx²−y² − (dxz + dyz)/2 − dz² is −0.07, with z along the axis of Vzz; Ir2's d orbitals hold 8.00 electrons, and dxy + dx²−y² − (dxz + dyz)/2 − dz² is −0.04, with z along the axis of Vzz; Ir3's d orbitals hold 8.01 electrons, and dxy + dx²−y² − (dxz + dyz)/2 − dz² is −0.01, with z along the axis of Vzz. These counts move charge from anions to cations, so they compare only between sites with like neighbours, and to about 0.03 electron. A positive imbalance makes Vzz more positive, but uneven p orbitals, which aren't counted, often outweigh it.", "The isomer shift is against Ir metal, from the density at the nucleus by a straight line that is fitted to the measured shifts of 7 sites. So few sites make the known error itself unsure, and five of them are complex ions, which we calculated in salts of our own choice.", "The remaining notes are on the crystal's structure and ground state.", "Another structure of this formula, one from the Materials Project in space group P-6m2, lies 41 meV per atom below the crystal."]}, "run_times": {"this_property": ["r²SCAN single point with electric field gradients (24 atoms, 624 k-points, spin-polarised): 7.7 min on 16 vCPUs (Intel Xeon).", "r²SCAN single point with electric field gradients on a coarser k-mesh as a check (24 atoms, 270 k-points, spin-polarised): 1.7 min on 16 vCPUs (Intel Xeon).", "r²SCAN single point (24 atoms, 270 k-points, spin-polarised): 2.9 min on 16 vCPUs (Intel Xeon).", "Together these used 3.3 vCPU-hours."]}}